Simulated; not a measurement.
{"formula": "Y2SiO4(CO3)", "space_group": "P-1", "property": "band gap under pressure", "method": {"name": "r²SCAN, from cells of slightly less and more volume with the shape and atoms relaxed, at 0 K", "program": "dft", "known_error": "In our tests of r²SCAN on nine mostly stiff crystals without moments, the gap's dE/d ln V was on average 1.0 eV from the measured one and its dE/dP 7 meV per GPa, though a soft crystal's error per GPa can be many times that."}, "notes": ["The remaining notes are on the crystal's structure and ground state.", "The gap in r²SCAN is typically 20 to 30% too narrow, by our tests."], "caution": "Some of these results are doubtful; see the notes after them.", "values": {"gap_slope_with_pressure_meV_per_GPa": null, "gap_slope_with_log_volume_eV": null, "least_direct_gap_slope_with_log_volume_eV": -1.83, "hydrostatic_bulk_modulus_GPa": 137}, "structure": {"cell": {"a": 6.464, "b": 6.579, "c": 6.654, "alpha": 95.62, "beta": 116.35, "gamma": 92.57}, "sites": [["Y", "2i", 0.2437, 0.3317, 0.3113], ["Y", "2i", 0.2489, 0.0858, 0.7983], ["Si", "2i", 0.2365, 0.842, 0.2587], ["C", "2i", 0.3054, 0.5891, 0.7666], ["O", "2i", 0.0204, 0.2483, 0.9377], ["O", "2i", 0.1567, 0.7159, 0.75], ["O", "2i", 0.1679, 0.0161, 0.4114], ["O", "2i", 0.2348, 0.4031, 0.6653], ["O", "2i", 0.3727, 0.6679, 0.4072], ["O", "2i", 0.3862, 0.9667, 0.1591], ["O", "2i", 0.4774, 0.3538, 0.122]], "relaxed_in": "r²SCAN", "starting_structure": "a measured one from the Crystallography Open Database"}, "ground_state": {"method": "r²SCAN", "program": "dft", "energy_above_hull_meV_per_atom": 0, "band_gap_eV": 5.58, "magnetic_order": "none"}, "notes_on_the_results": {"notes": ["With 2% less and more volume (steps of 0.02 in ln V), and the shape and atoms relaxed, the pressure changes by +2.82 and −2.66 GPa, which is a bulk modulus of 137 GPa. Each 1% of volume changes a by 0.33%, b by 0.34% and c by 0.34%, and the angles too.", "The r²SCAN gap changes by +35 meV when squeezed and by −77 meV when stretched. Those make no single slope, as the bottom of the conduction bands moves to another k-point when stretched. The squeezed side alone gives a dE/d ln V of −1.74 eV and the stretched side −3.86, and neither counts as a result.", "The least direct gap changes by +37 meV when squeezed and by −36 meV when stretched, so its dE/d ln V is −1.83 eV and its dE/dP is 13.4 meV per GPa."]}, "run_times": {"this_property": ["r²SCAN relaxation in a fixed cell, 11 runs (22 atoms, 180 k-points): from 18 s (4 steps) to 38 s (6 steps) on 16 vCPUs (AMD EPYC), summing to 5.5 min.", "r²SCAN single point with band energies, 3 runs (22 atoms, 48 k-points): from 8 s (bands at 77 k-points) to 14 s (bands at 98 k-points) on 16 vCPUs (AMD EPYC), summing to 34 s.", "Together these used 98 vCPU-minutes."]}}